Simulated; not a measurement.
{"formula": "BeCl2", "space_group": "Ibam", "property": "point defect", "of": {"defect": "Ga on Be's site"}, "method": {"name": "HSE06 supercell at one k-point, with the atoms held where r²SCAN+rVV10 left them after a search in PBEsol, and corrected for its size", "program": "VASP 6.6.1, with our DFT code for the band gap and the permittivities, and pydefect 0.10.1 for the correction"}, "notes": ["Charges from +1 to −3 were calculated, in a supercell of 48 atoms whose images lie 10.4 Å apart. There, at one mean-value k-point, away from Γ, VASP relaxed 18 defect structures with PBEsol, and then, with r²SCAN+rVV10, the best at each charge that the defect held. A relaxation stops, often at its first step in the second functional, once it is predicted to gain under 4 meV more in the first or 8 meV in the second, and that gain is counted. One that runs out of steps may have up to 50 meV left. The size correction (after Kumagai and Oba) uses a static permittivity of 3.0 to 4.8 by axis.", "The remaining notes are on the crystal's structure and ground state.", "A real form can lie above another if it is made at high pressure or temperature. DFT can also misrank two forms, as r²SCAN puts rutile above anatase, and hcp Co above bcc.", "The gap of a halide in r²SCAN+rVV10 is typically 25 to 35% too narrow, by our tests."], "caution": "Some of these results are doubtful; see the notes after them.", "structure": {"cell": {"a": 5.155, "b": 9.693, "c": 5.204}, "sites": [["Be", "4a", 0, 0, 0.25], ["Cl", "8j", 0.2129, 0.1135, 0]], "relaxed_in": "r²SCAN+rVV10", "starting_structure": "a measured one from the Crystallography Open Database"}, "values": {"host_band_gap_eV": 7.85, "stable_charges": [1, 0, -1, -3], "transition_levels": [{"charges": "+1/0", "above_valence_band_eV": 3.74, "below_conduction_band_eV": 4.11}, {"charges": "0/-1", "above_valence_band_eV": 4.17, "below_conduction_band_eV": 3.68}, {"charges": "-1/-3", "above_valence_band_eV": 7.79, "below_conduction_band_eV": 0.07}]}, "ground_state": {"method": "r²SCAN+rVV10", "program": "our DFT code", "energy_above_hull_meV_per_atom": 16, "magnetic_order": "none"}, "notes_on_the_results": {"notes": ["VASP then ran HSE06 on five of the defect's structures and on the perfect cell, with the atoms held. Those are the states that were stable in r²SCAN or might become so, and the hybrid hasn't tested any other charge. The valence-band top is the perfect cell's highest level, moved by r²SCAN's step from its k-point to the true top, and the gap of 7.9 eV is HSE06's by our DFT code.", "As the Fermi level rises through the gap, the defect's charge goes from +1 to 0, then −1, then −3. (+1/0) lies 3.74 eV above the valence-band top and 4.11 eV below the conduction-band bottom. (0/−1) lies 4.17 eV above the valence-band top and 3.68 eV below the conduction-band bottom. (−1/−3) lies 7.79 eV above the valence-band top and 0.07 eV below the conduction-band bottom. It takes more than one electron at once (negative U), and there the charge −2 lies 0.34 eV higher.", "Counting from the valence-band top, the study from r²SCAN+rVV10's energies, in the same gap, has (+1/0) at 3.68 eV; (0/−1) at 4.23 eV; (−1/−3) at 7.69 eV.", "At a charge of +1, it has 4 Cl at 2.19 Å, where Be had 4 Cl at 2.03 Å. At a charge of 0, with one unpaired electron and 54% of the atoms' spin on one Ga, it has 4 Cl at 2.38 Å and 1 Be at 2.76 Å, where Be had 4 Cl at 2.03 Å and 1 Be at 2.60 Å, and lies 0.8 Å off the site, and one Cl atom has moved 0.7 Å away from the defect's site. At a charge of −1, it has 4 Cl at 2.66 to 2.77 Å and 2 Be at 2.88 to 3.17 Å, where Be had 4 Cl at 2.03 Å and 2 Be at 2.60 Å, and lies 1.3 Å off the site, and one Cl atom has moved 1.1 Å away from the defect's site. At a charge of −3, it has 4 Cl at 2.50 to 2.80 Å and 1 Be at 3.00 Å, where Be had 4 Cl at 2.03 Å and 1 Be at 2.60 Å (of which 2 Cl are now 3.17 to 4.14 Å away), and lies 2.1 Å off the site, and one Cl atom has moved 1.2 Å towards the defect's site.", "At a charge of −3 at least one starting structure didn't settle, or rearranged the whole cell, and is left out. That near the conduction-band bottom, and at so high a charge, (−1/−3) may not lie in the gap at all, given the error of the correction for the cell's size.", "At a charge of −3 it has moved so far that it is really an interstitial beside a vacancy. Only the nearest neighbours are listed, so longer bonds may be left out.", "In the study in r²SCAN, the last electron at a charge of −3 is bound hardly more deeply, if at all, than one that traps itself in the perfect crystal, which gains 0.83 eV with its self-interaction avoided. So it may belong or pass to the host, and that charge may not be stable. HSE06 often makes so wide a gap too narrow, by a few tenths of an eV or, in the widest, by over 2 eV, so levels may lie further from one edge or both than is given, and one just inside the true gap may be missed.", "The remaining notes are on the crystal's structure and ground state.", "The crystal lies 16 meV per atom above another structure of this formula, a measured one (COD 1526854) in space group I4_1/acd."], "on_the_method": {"known_error": "Twenty donors' levels were 0.13 eV from measured ones on average, but the eight deeper than 0.1 eV were 0.3 off and the worst 1.2."}}, "run_times": {"this_property": ["Our DFT code, r²SCAN single point, 2 runs (6 atoms): 5 s (75 k-points) and 6 s (300 k-points) on 4 vCPUs (AMD EPYC).", "Our DFT code, r²SCAN single point with band energies, 2 runs (6 atoms, 75 k-points): 5 s (bands at 11 k-points) and 6 s (bands at 96 k-points) on 4 vCPUs (AMD EPYC).", "Our DFT code, HSE06 single point with band energies (6 atoms, 48 k-points, bands at 2 k-points): 14 s on 16 vCPUs (Intel Xeon).", "Our DFT code, r²SCAN single point with band energies (6 atoms, 128 k-points, bands at 4 k-points): 6 s on 4 vCPUs (Intel Xeon).", "Our DFT code, r²SCAN DFPT Γ-point phonons, permittivity and Born charges with their ground state (6 atoms, 75 k-points, further k-points of its own for the field's response): 11 s on 4 vCPUs (AMD EPYC).", "pydefect, finite-size charge corrections, 23 runs: 2 to 4 s each on 4 vCPUs, summing to 52 s.", "Its runs, timed or not, include those on the perfect crystal, and the semilocal search for the defect's structures."]}}